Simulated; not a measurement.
{"step": "CH3CH(CH3)OH* → CH3C(CH3)OH* + H*", "covered_by": "(Cp)*, 3 in the cell, or 1.9 a nm²", "abbreviations": {"Cp": "cyclopentadienyl, C5H5"}, "face": "Rh(111)", "about": "Part of a network of reactions for the thermal atomic layer deposition of Rh on itself. The slab was cut from the crystal at rev-vdW-DF2's lattice (a = 3.811 Å), and is 6.6 Å thick, with its lowest 50% of atoms held. In rev-vdW-DF2's tests of this slab with Cl, CO and an adatom, a finer k-mesh than the energies' moved an energy of adsorption by up to 0.01 eV (0.6%), a wider cell (where the site was the same) by 0.04 eV (2.1%), and more held layers by 0.06 eV (3.0%), where the percentages are of those energies' mean size. The clean slab has no moment in rev-vdW-DF2, but r²SCAN+rVV10 has a magnetic state that is 3 meV an atom lower, which isn't used.", "method": "Plane-wave PAW DFT in our DFT code. rev-vdW-DF2 made the structures and vibrations, from starts that learned potentials proposed, and r²SCAN+rVV10, optB88-vdW and RPBE are single points on those structures. optB88-vdW is close kin to rev-vdW-DF2, so their agreement shows little. RPBE has no dispersion, so it binds large fragments too weakly, to the slab and to each other. A star marks what is adsorbed. Energies are electronic, with no zero-point energy unless they say so. PET-MAD ran with D3 dispersion. The slab is Rh100, with its lowest 50 atoms held, in a cell of 1.57 nm² by 25 Å, with a dipole correction. Its k-mesh is 2×2 shifted for structures and 3×3 for energies, which are extrapolated from a Gaussian smearing of 0.2 eV. Each energy had a search for lower electronic states. rev-vdW-DF2's also tested for a magnet, and the other methods have spin only where it found one. In a bond or a structure the slab's atoms are marked (s) and the layer's (l), and z is from the slab's highest atom under the layer alone. Atoms count as bonded within 1.22 times the sum of their covalent radii plus 0.1 Å, and hollows of different stacking aren't told apart. Wavenumbers are with the slab held still, so by the reduced mass the stretch of a bond to one of its atoms is too low, by up to about half where that atom is much the lighter. The layer is held still too, so the stretch of a heavy atom's bond to one of its light atoms can be several times too low. The layer's copies are spectators, and whatever the equation names is added to them. Every structure has that same count, which stay whole on the slab but are arranged anew, and its energy is taken against the layer alone, as its own search arranged it, which needn't be the lowest way. What is added can squeeze the spectators into the rest of a small cell, which can cost more than on a wide face at this coverage. Only a metal atom that is added, bare or in a complex, may bond to spectators, and not if one of its ligands is their like. Any other bond to one counts as another species, and so as another step. Whether such a layer would form, or last at a process's temperature, isn't tested here. Each reactant and product is at its lowest found, in a cell of its own with the whole layer.", "the_layer_alone_in_rev-vdW-DF2": {"copies_by_their_bonds": {"C to 1 Rh (×5)": 3}}, "search": "The learned potential PET-MAD began 18 scans and 40 guesses with the bonds half made, tried tops in 112 further arrangements of the spectators, and refined the lowest. DFT tried 3 of its lowest paths, and a lower one may exist. Moves between sites, of the spectators too, are taken to be faster than the step.", "known_errors": ["Against 15 barriers of small molecules on Ru, Rh, Ir and NiAl, derived from measurements (three are those of functionals that match molecular beams, one of them RPBE), the mean absolute error was 0.41 eV (46% of the mean size) in rev-vdW-DF2, 0.50 (55%) in r²SCAN+rVV10, 0.35 (39%) in optB88-vdW and 0.16 (18%) in RPBE. On average rev-vdW-DF2 put the 7 from the gas 0.56 eV (77%) too low, the 5 splittings on the surface 0.29 eV (31%) too low and the 3 recombinations 0.28 eV (22%) too high. In rev-vdW-DF2, 29 differences between them of over 0.2 eV (0.87 on average) were 58% off, and 86% had the right sign. So rev-vdW-DF2 missed our pass mark (0.2 eV and 25%, with differences under 50% off and 85% right in sign). RPBE met it. Trends between faces are barely tested. No measured case had a halogen, a precursor or a large ligand, or was on Mo or a silicide.", "That check is of clean faces. Among spectators only two values were checked, water's binding among O on Ru and CO's barrier to burning among O on Rh (with 0.44 of a layer, against the measured 0.5), and the mean absolute error was 0.18 eV (20% of the mean size) in rev-vdW-DF2, 0.33 (37%) in r²SCAN+rVV10, 0.18 (21%) in optB88-vdW and 0.27 (30%) in RPBE. These are too few for a pass.", "A lower arrangement may exist. A fragment that is no step's reactant has seldom had such a start.", "Of 161 random states and tops on covered faces, a search twice as long from another seed found one lower by over 0.1 eV for 29 (18%), by 1.12 eV at most, and only a higher one for 25. It found one for 1 of the 2 that had none.", "In 14 random cases with no spin in the narrower cells, VASP's r²SCAN+rVV10 gave the saddles' heights over their two ends within 0.008 eV of this program's on average (1.0% of their mean size), and 0.04 eV at worst."], "outcome": "The top is a saddle that was converged on DFT's forces, with a negative curvature along its mode. DFT relaxations from its two sides gave the structures before and after it. Those could stop at 0.05 eV/Å, so either may be a shelf and no true minimum.", "top_above_the_reactants_eV": {"covered": {"rev-vdW-DF2": 0.79, "r²SCAN+rVV10": 0.79, "optB88-vdW": 0.87, "RPBE": 1.03, "range": "0.24 eV, 28% of their mean size (0.08 eV without RPBE)"}, "clean": {"rev-vdW-DF2": 0.79, "r²SCAN+rVV10": 0.76, "optB88-vdW": 0.88, "RPBE": 1.1}}, "top_above_the_free_molecule_eV": {"covered": {"rev-vdW-DF2": 0.1, "r²SCAN+rVV10": -0.06, "optB88-vdW": 0.06, "RPBE": 1.32, "range": "1.38 eV, 358% of their mean size (0.16 eV without RPBE)", "signs": "differ"}, "clean": {"rev-vdW-DF2": -0.04, "r²SCAN+rVV10": -0.27, "optB88-vdW": -0.02, "RPBE": 1.16}}, "rise_of_the_top_from_the_clean_face_eV": {"rev-vdW-DF2": 0.13, "r²SCAN+rVV10": 0.21, "optB88-vdW": 0.08, "RPBE": 0.16, "range": "0.13 eV, 90% of their mean size (0.13 eV without RPBE)", "signs": "agree"}, "rates": {"about": "By transition-state theory, at kT/h over the highest in free energy of the top and the two sides, with no tunnelling, diffusion or count of equivalent paths. Where two fragments meet, a constant is per site, and is to be multiplied by both coverages. The adsorbate's atoms vibrate harmonically on a rigid slab, with imaginary modes and those under 50 cm⁻¹ raised to that, which understates the entropy of what is loosely bound. They leave out the layer's own vibrations and the entropy of its arrangements. The products apart have no energy here, so no rise to them is counted.", "°C": [200, 300, 400], "forward": {"rev-vdW-DF2_zero_point_change_to_the_top_eV": -0.19, "rev-vdW-DF2_prefactor_over_the_top_at_300_°C_per_s": "5.3e+12", "log10_rate_constant_per_s": {"rev-vdW-DF2": [6.3, 7.5, 8.3], "r²SCAN+rVV10": [6.2, 7.4, 8.3], "optB88-vdW": [5.4, 6.8, 7.7], "RPBE": [3.7, 5.3, 6.5], "range": [2.6, 2.2, 1.8], "range_without_RPBE": [0.9, 0.7, 0.6]}}, "from_the_gas": {"about": "Of an ideal gas that is trapped at every collision, and then either leaves or takes this step, on 15 sites a nm². It assumes a free way to where the path begins, which may be a ready hole in the layer, so the real chance may be orders of magnitude lower.", "collisions_per_site_and_s_at_10_Pa": [10000.0, 9500.0, 8700.0], "log10_chance_per_collision_if_the_way_in_is_free": {"rev-vdW-DF2": [-3.4, -3.3, -3.3], "r²SCAN+rVV10": [-1.7, -1.9, -2.1], "optB88-vdW": [-3.0, -3.1, -3.0], "RPBE": [-16.4, -14.1, -12.4], "range": [14.7, 12.2, 10.3], "range_without_RPBE": [1.7, 1.4, 1.2]}}}, "in_rev-vdW-DF2": {"apart": {"CH3CH(CH3)OH*": "O to 1 Rh", "H*": "H to 3 Rh"}, "along_the_path": {"before": {"eV_against_the_top_on_the_structures_mesh": -0.84, "parting_C5–H6_Å": 1.12, "bonded": "no bond to the slab"}, "top": {"eV_against_the_top_on_the_structures_mesh": 0.0, "parting_C5–H6_Å": 1.57, "bonded": "C to 1 Rh; H to 1 Rh"}, "after": {"eV_against_the_top_on_the_structures_mesh": -0.64, "parting_C5–H6_Å": 2.48, "bonded": "C to 1 Rh; H to 3 Rh; O to 1 Rh"}}, "at_the_top": {"bonds_to_the_slab_Å": {"C5–Rh(s)": [2.44], "H6–Rh(s)": [1.65]}, "own_bonds_Å": {"C1–C5": 1.52, "C5–C7": 1.52, "C5–O11": 1.4}, "bader_charge_e": -0.03, "bader_charges_e": {"C1": 0.03, "C5": 0.45, "C7": 0.02, "O11": -1.07}, "work_function_eV": {"the_layer_alone": 4.02, "with_it": 3.93}, "wavenumbers_cm-1": "872i 44 57 65 132 173 230 258 299 356 416 450 475 510 780 908 955 968 1045 1083 1181 1293 1332 1346 1397 1404 1419 1431 1785 2867 2915 2932 2979 2989 3014 3267", "to_the_nearest_spectators_Å": ["H2–H(l) 2.57", "H3–H(l) 3.06", "O11–H(l) 3.32"], "structure_Å": "C1 0.00 0.00 3.21; H2 0.18 -1.06 2.96; H3 0.91 0.58 3.00; H4 -0.24 0.08 4.28; C5 -1.18 0.55 2.41; H6 -0.36 0.03 1.16; C7 -1.48 1.98 2.81; H8 -2.38 2.37 2.30; H9 -0.64 2.65 2.57; H10 -1.65 2.00 3.90; O11 -2.25 -0.32 2.59; H12 -3.00 -0.02 2.03; Rh(s) -1.13 0.89 -0.01; H(l) 2.24 -2.47 2.37; H(l) 3.49 2.11 2.38; H(l) -2.38 -3.63 2.37"}}, "notes": ["Some of the clean face's values are from a cell of another width.", "In RPBE the reactant lies above the free molecule at this structure, so barriers and rates from that state mean little there."], "doubts": ["The barrier to getting through the layer from the gas has no estimate here, and may be what limits this step."], "run_times": ["a search for a fragment's layers with the learned potential PET-MAD (160 atoms): 1,438 s on 16 vCPUs (AMD EPYC).", "anneals by molecular dynamics, and relaxations with a learned potential, and not DFT (130 atoms): 100 s on one shared H100.", "relaxations with a learned potential, and not DFT (130 atoms): 1 s on one shared H100.", "rev-vdW-DF2 relaxation of a slab in our DFT code, 4 runs (130 atoms): 118 to 147 s each on 16 vCPUs (AMD EPYC).", "rev-vdW-DF2 single point on a slab in our DFT code, with a search for lower electronic states, 3 runs (130 to 142 atoms): 117 to 1,957 s each on 16 vCPUs (AMD EPYC, Intel Xeon).", "a search for a fragment's poses with the learned potential PET-MAD (112 atoms): 1,099 s on 16 vCPUs (AMD EPYC).", "a search for a step's saddles with the learned potential PET-MAD, 2 runs (112 to 142 atoms): 1,415 to 1,420 s each on 16 vCPUs (AMD EPYC, Intel Xeon).", "a search for a fragment's poses among spectators with the learned potential PET-MAD (142 atoms): 814 s on 16 vCPUs (Intel Xeon).", "rev-vdW-DF2 search for a saddle and its ends in our DFT code, with the learned potential PET-MAD choosing the steps (142 atoms): 2,324 s on 16 vCPUs (AMD EPYC).", "r²SCAN+rVV10 single point on a slab in our DFT code, with a search for lower electronic states, 2 runs (130 to 142 atoms): 287 to 584 s each on 16 vCPUs (AMD EPYC, Intel Xeon).", "optB88-vdW single point on a slab in our DFT code, with a search for lower electronic states, 2 runs (130 to 142 atoms): 89 to 259 s each on 16 vCPUs (AMD EPYC, Intel Xeon).", "RPBE single point on a slab in our DFT code, with a search for lower electronic states, 2 runs (130 to 142 atoms): 79 to 104 s each on 16 vCPUs (AMD EPYC).", "rev-vdW-DF2 force constants of an adsorbate by finite differences in our DFT code, 2 runs (142 atoms): 1,200 to 1,577 s each on 16 vCPUs (AMD EPYC)."]}